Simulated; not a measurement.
{"formula": "KZnPuTe3", "space_group": "Cmcm", "property": "relaxed structure and formation energy", "method": {"name": "r²SCAN+rVV10", "program": "dft", "known_error": "On compounds of Pa to Cm in our tests, with or without rVV10, it missed over 50 measured formation enthalpies by 0.07 to 0.08 eV per atom and 147 volumes by 2.2% on average."}, "notes": ["A learned potential took the relaxation's first steps, and DFT finished it. No distortion of lower symmetry was looked for, except any that an order of spins or orbitals brings, so the crystal may be unstable against one.", "The values with spin–orbit coupling rest on a further run, with no atom moved and the spins started along c. All the others leave it out. With Pa to Cm we haven't tested the coupling's effect on the formation energy against measurement, and it can differ much between functionals and between programs.", "The hull is built from a list of measured and predicted phases of these elements, in the same method. Most of those were relaxed by a learned potential and then loosely by DFT, which in a few left the potential's cell as it was.", "In our tests the cohesive energies of Th to Cm missed by up to 1 eV per atom.", "The density takes Pu's mass number as 244.", "A label such as Te1 counts that element's sites, in the structure's order.", "The formation energy is relative to bcc K, hcp Zn, distorted δ-Pu (not its usual form, antiferromagnetic in r²SCAN+rVV10, unlike the real metal) and trigonal Te.", "Our list of phases has no other structure of this formula, so none was compared.", "A partly filled 5f shell has several states in r²SCAN, and a calculation can end in one that is up to 0.1 eV per atom above the lowest, with another gap and another ranking of the magnetic orders.", "The moments on plutonium are the spins alone, without the orbital moment, which opposes the spin and is usually as large or larger. The real moments on plutonium, and their order, may be quite different, or they may vanish. With five 5f electrons plutonium's real moment is about 1 μB at most, and with six it is zero, so a larger spin here doesn't mean a larger real moment.", "Plutonium has no stable isotope, so this crystal is radioactive.", "r²SCAN+rVV10 can choose the wrong magnetic order, or give one to a crystal that really has none."], "caution": "Some of these results are doubtful; see the notes after them.", "structure": {"cell": {"a": 4.415, "b": 15.339, "c": 11.829}, "sites": [["K", "4c", 0, 0.2504, 0.25], ["Zn", "4c", 0, 0.5381, 0.25], ["Pu", "4a", 0, 0, 0], ["Te", "4c", 0, 0.9302, 0.25], ["Te", "8f", 0, 0.3649, 0.5663]], "relaxed_in": "r²SCAN+rVV10", "before_relaxation": {"source": "a calculated one from the Alexandria database", "space_group": "Cmcm", "cell": {"a": 4.45, "b": 15.884, "c": 11.806}, "sites": [["K", "4c", 0, 0.2474, 0.25], ["Zn", "4c", 0, 0.5331, 0.25], ["Pu", "4a", 0, 0, 0], ["Te", "4c", 0, 0.9297, 0.25], ["Te", "8f", 0, 0.3708, 0.5651]]}}, "values": {"formation_energy_eV_per_atom": -1.141, "energy_above_hull_meV_per_atom": 9, "cohesive_energy_eV_per_atom": 3.44, "band_gap_eV": 0.42, "gap_is_direct": false, "least_direct_gap_eV": 0.73, "density_g_per_cm3": 6.06, "volume_Å3_per_atom": 33.38, "magnetic_order": "ferromagnetic", "kind_of_order_is_decided_in_this_method": false, "net_moment_μB_per_formula_unit": 5.0, "formation_energy_with_spin_orbit_eV_per_atom": -1.118, "band_gap_with_spin_orbit_eV": 0.38, "dimensions_of_bonding": 3, "is_polar": false, "nearest_neighbours_Å": {"Zn–Te": 2.63, "Pu–Te": 3.13, "K–Te": 3.53}, "neighbours": {"K": "8 Te (2 at 3.53, 4 at 3.57 and 2 at 4.13 Å) and 2 Zn at 3.93 Å [1 more Te at 4.91 Å]", "Zn": "4 Te (2 at 2.63 and 2 at 2.76 Å) [ZnTe₄ tetrahedron]", "Pu": "6 Te (4 at 3.13 and 2 at 3.15 Å) [PuTe₆ octahedron]", "Te1": "2 Zn at 2.76 Å (106° apart), 2 Pu at 3.15 Å and 2 K at 3.53 Å", "Te2": "1 Zn at 2.63 Å, 2 Pu at 3.13 Å and 3 K (2 at 3.57 and 1 at 4.13 Å)"}, "shortest_distances_of_other_pairs_Å": {"Zn–Pu": 3.74}, "lowest_mixture_of_other_formulas": [{"formula": "KPuTe2", "space_group": "R-3m", "share_of_atoms": 0.667, "formation_energy_eV_per_atom": -1.457, "structure_is_from": "Alexandria"}, {"formula": "ZnTe", "space_group": "F-43m", "share_of_atoms": 0.333, "formation_energy_eV_per_atom": -0.534, "structure_is_from": "the Materials Project"}], "energy_above_that_mixture_meV_per_atom": 9}, "notes_on_the_results": {"notes": ["Through its 4 Te, Zn shares edges with 4 Pu, and corners with 2 Zn (Zn–Te–Zn 106°). Through its 6 Te, Pu shares edges with 4 Zn and 2 Pu, and corners with 2 Pu (Pu–Te–Pu 140°). That count leaves out K.", "The magnetic order is undecided, since the lowest states are too close to rank with confidence.", "The gap depends on the order: in r²SCAN+rVV10 and on the same k-points, another state, with opposed spins and no net moment, has a gap that is 0.08 eV wider.", "The band gap is indirect, from Γ to the zone-boundary point k = (0.5, 0.5, 0). Both edges of the gap belong to the majority spin. The least direct gap within one spin lies at the zone-boundary point k = (0.5, 0.5, 0). Here k is in the reciprocal axes of the conventional cell.", "Spin–orbit coupling changes the gap by at most a third, and on average narrows the direct gaps by under a third of the least one, so the bands are taken not to be inverted by it.", "In r²SCAN+rVV10, a gap as narrow as this crystal's is often half the real one, or less."]}, "run_times": {"relaxation_and_ground_state": ["The learned potential PET-OMat, first guess at the structure, which DFT may not use (12 atoms): 12 s on 4 vCPUs (AMD EPYC).", "r²SCAN+rVV10 single point (12 atoms, 24 k-points, spin-polarised): 2.1 min on 4 vCPUs (AMD EPYC).", "r²SCAN+rVV10 single point, 14 runs (spin-polarised): from 45 s (12 atoms, 81 k-points, light settings) to 2.5 min (12 atoms, 160 k-points) on 16 vCPUs, summing to 19 min.", "r²SCAN+rVV10 relaxation (12 atoms, 81 k-points, spin-polarised, 7 steps): 3.7 min on 16 vCPUs (Intel Xeon).", "r²SCAN+rVV10 single point with band energies, 3 runs (12 atoms, spin-polarised): from 71 s (48 k-points, bands at 12 k-points) to 2.7 min (120 k-points, bands at 83 k-points) on 16 vCPUs (Intel Xeon), summing to 5.6 min.", "r²SCAN+rVV10+SOC single point with band energies, 2 runs (12 atoms, 48 k-points): 8.3 min (bands at 12 k-points) and 22 min (with a search for the band edges over many further k-points) on 16 vCPUs (Intel Xeon).", "Together these used 16 vCPU-hours."]}}